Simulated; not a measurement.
{"formula": "ScVTe2O8", "space_group": "P2_1/c", "property": "Bader charges", "method": {"name": "r²SCAN+rVV10, with Bader's analysis of the density", "program": "our DFT code", "known_error": "In our tests on over 100 crystals, our DFT code's and VASP's mean charges of an element differed by 0.01 e in the median, and by about 0.3 e at most, in perchlorates, where our DFT code's match a calculation with all the electrons."}, "notes": ["Sites are numbered by element in the order of the structure's list, and are given only where an element's atoms differ by 0.05 e or more.", "A Bader charge is not an oxidation state: in a salt it's usually smaller, and in an alloy it also counts how the atoms share the space.", "Our own script averages the atoms' charges, and gives any maximum of the density on a bond between two like atoms of a non-metal or metalloid to those atoms.", "The values leave out spin–orbit coupling.", "The remaining notes are on the crystal's structure and ground state.", "In our tests on thirteen oxides of pentavalent V, the gap in r²SCAN was from 13% narrower than the measured one to 30% wider, and more often wider."], "values": {"mean_charges_e": {"Sc": 2.16, "V": 2.27, "Te": 2.48, "O": -1.17}, "charges_of_unlike_sites_e": {"O1": -1.26, "O2": -1.08, "O3": -1.31, "O4": -1.18, "O5": -1.26, "O6": -1.15, "O7": -1.24, "O8": -0.91}, "mean_basin_volumes_Å3": {"Sc": 8.4, "V": 7.3, "Te": 16.9, "O": 14.2}}, "structure": {"cell": {"a": 7.786, "b": 5.072, "c": 17.851, "beta": 112.03}, "sites": [["Sc", "4e", 0.0205, 0.2278, 0.1745], ["V", "4e", 0.2891, 0.2091, 0.4273], ["Te", "4e", 0.2059, 0.6551, 0.0663], ["Te", "4e", 0.3505, 0.7389, 0.2798], ["O", "4e", 0.0309, 0.0986, 0.5708], ["O", "4e", 0.1043, 0.0877, 0.904], ["O", "4e", 0.1152, 0.5641, 0.2521], ["O", "4e", 0.2426, 0.5656, 0.8614], ["O", "4e", 0.2621, 0.0359, 0.2156], ["O", "4e", 0.3424, 0.0926, 0.5295], ["O", "4e", 0.3633, 0.5705, 0.1763], ["O", "4e", 0.46, 0.1262, 0.919]], "relaxed_in": "r²SCAN+rVV10", "starting_structure": "a calculated one from the Materials Project"}, "ground_state": {"method": "r²SCAN+rVV10", "program": "our DFT code", "energy_above_hull_meV_per_atom": 0, "magnetic_order": "none"}, "run_times": {"this_property": ["Our DFT code, r²SCAN+rVV10 single point with Bader charges (48 atoms, 70 k-points): 58 s on 16 vCPUs (AMD EPYC)."]}}